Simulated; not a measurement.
{"formula": "PdCl2", "space_group": "P2_1/c", "property": "relaxed structure and formation energy", "method": {"name": "r²SCAN+rVV10", "program": "dft", "known_error": "On layered crystals in our tests, it missed measured formation enthalpies by 0.08 eV per atom and volumes by 1.9% on average. Its competing phases and elements may have used any of our builds. Put on one zero, their energies agreed within 0.13 meV per atom in nine of ten, but about one magnetic run in fifty ended in another state."}, "notes": ["A learned potential took the relaxation's first steps, and DFT finished it. No distortion of lower symmetry was looked for, except any that an order of spins or orbitals brings, so the crystal may be unstable against one.", "The hull is built from a list of measured and predicted phases of these elements, in the same method. Most of those were relaxed by a learned potential and then loosely by DFT, which in a few left the potential's cell as it was.", "In our tests the cohesive energies of 22 transition metals missed by 0.4 eV per atom on average, and a compound carries its elements' errors in proportion.", "The formation energy is relative to fcc Pd (ferromagnetic in r²SCAN+rVV10, unlike the real metal; the moments lower that metal by about 10 meV per Pd atom) and Cl₂ molecules.", "The relaxed crystal is itself among the listed phases, one from the Materials Project."], "caution": "Some of these results are doubtful; see the notes after them.", "structure": {"cell": {"a": 5.518, "b": 3.83, "c": 6.456, "beta": 107.63}, "sites": [["Pd", "2a", 0, 0, 0], ["Cl", "4e", 0.2575, 0.243, 0.8145]], "relaxed_in": "r²SCAN+rVV10", "before_relaxation": {"source": "a calculated one from the Materials Project", "space_group": "P2_1/c", "cell": {"a": 5.642, "b": 3.975, "c": 6.45, "beta": 107.63}, "sites": [["Pd", "2a", 0, 0, 0], ["Cl", "4e", 0.2481, 0.2411, 0.8124]]}}, "values": {"formation_energy_eV_per_atom": -0.712, "energy_above_hull_meV_per_atom": 0, "cohesive_energy_eV_per_atom": 3.07, "band_gap_eV": 0.77, "gap_is_direct": false, "least_direct_gap_eV": 1.13, "density_g_per_cm3": 4.53, "volume_Å3_per_atom": 21.67, "magnetic_order": "none", "dimensions_of_bonding": 2, "is_polar": false, "nearest_neighbours_Å": {"Pd–Cl": 2.31}, "neighbours": {"Pd": "4 Cl (2 at 2.31 and 2 at 2.32 Å) [PdCl₄ square]", "Cl": "2 Pd at 2.31 and 2.32 Å (108° apart)"}, "shortest_distances_of_other_pairs_Å": {"Pd–Pd": 3.75}, "lowest_mixture_of_other_formulas": [{"formula": "PdCl3", "space_group": "C2/c", "share_of_atoms": 0.889, "formation_energy_eV_per_atom": -0.661, "structure_is_by_analogy": true}, {"formula": "Pd", "share_of_atoms": 0.111}], "energy_above_that_mixture_meV_per_atom": -124}, "measured": ["Measured on PdCl2 (phase not stated): cohesive energy 2.83 eV per atom (heats of formation).", "Measured on PdCl2 (phase not stated): density 4 g/cm³ (291 K).", "Measured on PdCl2 (rhombic, Pnnm): density 4 g/cm³.", "Measured on PdCl2 (phase not stated): density 4.08 g/cm³ (291 K).", "Measured on PdCl2 (phase not stated): formation enthalpy -45.4 kcal/mol (298 K).", "Measured on PdCl2 (phase not stated): formation enthalpy -190 kJ/mol (298 K).", "Measured on PdCl2 (phase not stated): formation enthalpy -172 kJ/mol, or -0.594 eV/atom.", "Measured on PdCl2 (Pnnm): volume 23.33 Å³/atom (diffraction)."], "notes_on_the_results": {"notes": ["Through its 4 Cl, Pd shares corners with 4 Pd (Pd–Cl–Pd 108°).", "The strongest bonds, judged by their lengths, form layers, and the shortest contact between those is Cl–Cl at 3.53 Å.", "Another structure of this formula, one from the Materials Project in space group R-3, lies 5 meV per atom above the crystal, which counts as a tie, and its volume is about 5% larger.", "No moments survive from a start with parallel spins.", "The band gap is indirect, from the zone-boundary point k = (0.5, 0, 0) to a point near k = (0.36, 0, −0.39). The least direct gap lies at a point near k = (0.37, 0, −0.31). Here k is in the reciprocal axes of the conventional cell.", "In our tests on compounds of Rh, Ir, Pd, Pt or Au with oxygen or a halogen, so narrow a gap in r²SCAN+rVV10 was typically 45 to 65% narrower than HSE06's, which may itself be too wide."]}, "run_times": {"relaxation_and_ground_state": ["r²SCAN+rVV10 single point, 2 runs (6 atoms): 11 s (60 k-points, spin-polarised) and 13 s (288 k-points) on 4 vCPUs (AMD EPYC).", "r²SCAN+rVV10 relaxation (6 atoms, 60 k-points, 7 steps): 9 s on 4 vCPUs (AMD EPYC).", "r²SCAN+rVV10 relaxation, 2 runs (6 atoms): 6 s (294 k-points, 2 steps) and 7 s (144 k-points, 5 steps) on 16 vCPUs (AMD EPYC).", "r²SCAN+rVV10 single point with band energies (6 atoms, 160 k-points, bands at 274 k-points): 7 s on 16 vCPUs (AMD EPYC).", "r²SCAN+rVV10 single point with band energies, 2 runs (6 atoms, 160 k-points): 7 s (bands at 22 k-points) and 9 s (bands at 38 k-points) on 4 vCPUs (AMD EPYC).", "Together these used 8.6 vCPU-minutes."]}}